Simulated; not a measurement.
{"formula": "Ta2Co3Au2", "space_group": "R-3m", "property": "magnetic ground state among collinear orders", "method": {"name": "r²SCAN", "program": "dft", "known_error": "On metals of V to Ni other than oxides and halides in our tests, it told rightly whether a magnet has a net moment or is an antiferromagnet in 82 of 96, made strong magnets' net moments 14% too large on average, and gave moments to 13 of 22 that have no magnetic order. Its competing phases and elements may have used any of our builds. Put on one zero, their energies agreed within 0.13 meV per atom in nine of ten, but about one magnetic run in fifty ended in another state."}, "notes": ["The moments are spins alone, and a site's is that within a sphere whose radius is about 0.4 of its atom's shortest bond.", "A label such as Co1 counts that element's sites, in the structure's order.", "The values with spin–orbit coupling rest on a further run, with no atom moved and the spins started along c. All the others leave it out.", "The polarisation is averaged over about 0.1 eV.", "Moments that are too large can reverse the polarisation's sign, as they do in iron.", "r²SCAN puts the magnetic metals Cr, Fe and Co too low in energy beside many of their compounds, so one that has been made can seem unstable, most of all where that element is among its competing phases.", "In our tests r²SCAN made most magnetic metals' net moments too large, a few by over half. A weak moment can be several times too large, and even a large one may not be real."], "caution": "Some of these results are doubtful; see the notes after them.", "values": {"magnetic_order": "ferrimagnetic", "kind_of_order_is_decided_in_this_method": false, "net_moment_μB_per_formula_unit": 1.82, "magnetisation_T": 0.2, "site_moments_μB": {"Ta": [0.07, -0.07], "Co1": 1.67, "Co2": [1.13, -0.83]}, "spin_polarisation_at_fermi_level_percent": 9, "with_spin_orbit": {"sizes_of_spin_moments_μB": {"Co": {"from": 0.83, "to": 1.68}}, "net_spin_moment_μB_per_formula_unit": 1.84}, "without_it_on_the_same_k_points": {"sizes_of_spin_moments_μB": {"Co": {"from": 0.84, "to": 1.66}}, "net_spin_moment_μB_per_formula_unit": 1.78}, "list_of_orders": [{"order": "the ground state's order (spins opposed in half of the Co1–Co2 pairs at 2.83 Å and all of the Co2–Co2 pairs at 4.55 Å)", "energy_meV_per_magnetic_atom": -17.6}, {"order": "spins opposed in 1/3 of the Co1–Co2 pairs at 2.83 Å and 2/3 of the Co2–Co2 pairs at 4.55 Å", "energy_meV_per_magnetic_atom": -4.7}, {"order": "spins opposed in half of the Co1–Co2 pairs at 2.83 Å and none of the Co2–Co2 pairs at 4.55 Å", "energy_meV_per_magnetic_atom": -1.2}, {"order": "parallel spins (0.4 to 1.7 μB on Co)", "energy_meV_per_magnetic_atom": 0}]}, "structure": {"cell": {"a": 4.274, "c": 19.97}, "sites": [["Ta", "6c", 0, 0, 0.3844], ["Co", "3a", 0, 0, 0], ["Co", "6c", 0, 0, 0.2618], ["Au", "6c", 0, 0, 0.1303]], "relaxed_in": "r²SCAN", "starting_structure": "a calculated one from the Alexandria database"}, "ground_state": {"method": "r²SCAN", "program": "dft", "energy_above_hull_meV_per_atom": 63}, "notes_on_the_results": {"notes": ["By their coarse meshes of k-points, the list's energies can be several meV off.", "The magnetic order is undecided, since most of the net moment is that of Co spins, alone or in chains or layers, on which the other spins' couplings largely cancel, and no order was obtained that differs only in that these alternate. The values are for the one that ends lowest. Spins are opposed in half of the Co1–Co2 pairs at 2.85 Å and in all of the Co2–Co2 pairs at 3.78 Å.", "This is the lowest state found from 12 collinear starts. The list's distances and energies, per Co, are from rougher runs with fewer k-points, on the structure relaxed from parallel spins. With the two compared states relaxed and with the full k-points, this state lies 24 meV per Co below parallel spins. The list leaves out further states, from +1.4 up.", "In its magnetic order, a distortion shifts atoms by up to 0.02 Å, which is averaged out in the structure that is given."]}}